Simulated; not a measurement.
{"formula": "SnO2", "space_group": "P4_2/mnm", "property": "point defect", "of": {"defect": "Be on Sn's site"}, "method": {"name": "HSE06 supercell at one k-point, with the atoms relaxed from where r²SCAN left them after a search in PBEsol, and corrected for its size, with r²SCAN's changes of energy in a larger supercell of 144 atoms", "program": "VASP 6.6.1, with our DFT code for the band gap and the permittivities, and pydefect 0.10.1 for the correction", "known_error": "This sort of defect wasn't checked systematically, but donors' levels deeper than 0.1 eV were 0.3 eV from measured ones on average, and anion vacancies' 0.5 eV; it binds localised holes less deeply than our study in r²SCAN, by up to 2 eV in the widest gaps; those tests had no larger supercell and no relaxation in the hybrid. This method failed a later check on impurities of many sorts, though it would have passed without the cases in Ge. It missed 11 of 52 measured levels, and we allowed at most a fifth. With each missed one put at a band edge, it was off by 17% of the gap on average, and a guess of mid-gap by 24%. That leaves out 54 more, which it hadn't settled or hadn't been run for. Of the 33 in hosts other than Ge it missed 2, and was off by 9%, against that guess's 24%."}, "notes": ["Charges from +2 to −2 were calculated, in a supercell of 72 atoms whose images lie 9.5 Å apart. There, at one mean-value k-point, away from Γ, VASP relaxed 25 defect structures with PBEsol, and then, with r²SCAN, the best at each charge that the defect held. A relaxation stops, often at its first step in the second functional, once it is predicted to gain under 4 meV more in the first or 8 meV in the second, and that gain is counted. One that runs out of steps may have up to 50 meV left. The size correction (after Kumagai and Oba) uses a static permittivity of 9.6 to 11.9 by axis.", "This Be has no valence electron left to give once the defect's charge is −2, so at +2 the further holes are on the host's atoms. Only the nearest neighbours are listed, so longer bonds may be left out.", "The remaining notes are on the crystal's structure and ground state.", "The gap of an oxide of Zn, Cd, In or tetravalent Sn in r²SCAN is often half the real one."], "caution": "Some of these results are doubtful; see the notes after them.", "values": {"host_band_gap_eV": 2.84, "stable_charges": null, "transition_levels": [{"charges": "+2/+1", "above_valence_band_eV": 1.11, "below_conduction_band_eV": 1.73}, {"charges": "+1/-1", "above_valence_band_eV": null, "below_conduction_band_eV": null}, {"charges": "-1/-2", "above_valence_band_eV": 1.52, "below_conduction_band_eV": 1.32}]}, "structure": {"cell": {"a": 4.76, "c": 3.201}, "sites": [["Sn", "2a", 0, 0, 0], ["O", "4f", 0.3059, 0.3059, 0]], "relaxed_in": "r²SCAN", "starting_structure": "a measured one from the Crystallography Open Database"}, "ground_state": {"method": "r²SCAN", "program": "our DFT code", "energy_above_hull_meV_per_atom": 0, "magnetic_order": "none"}, "notes_on_the_results": {"notes": ["VASP then relaxed the perfect cell and six of the defect's structures in HSE06, on the same lattice. The perfect cell's atoms hardly moved. The valence-band top is the perfect cell's highest level, moved by r²SCAN's step from its k-point to the true top, and the gap of 2.8 eV is HSE06's by our DFT code. These values leave out spin–orbit coupling, which hardly changes the ground state's gap.", "The study in r²SCAN has these doubts. The closed shell at a charge of 0 came out unstable beside a stable open one, from whose structure it wasn't started. So a lower form or spin of it may have been missed, and its energy and levels aren't settled. That charge may be the lowest in mid-gap, so the energy there isn't settled. By this method a hole also traps itself in the perfect crystal, by 0.19 eV, so no more than the rest of its depth binds it to the defect. The hybrid started only from its structures, so a level beside a charge of 0 isn't settled here either.", "With r²SCAN, VASP also relaxed the states that are stable or nearly so in a larger supercell, of 144 atoms whose images lie 13.5 Å apart, and corrected them likewise. That changed their energies by +0.03 eV at +2, 0.00 eV at +1, −0.01 eV at 0, +0.06 eV at −1 and −0.01 eV at −2. HSE06 wasn't run in that cell, and its energies at those charges are given the same changes.", "As the Fermi level rises through the gap, the defect's charge seems to go from +2 to +1, then −1, then −2. (+2/+1) lies 1.11 eV above the valence-band top and 1.73 eV below the conduction-band bottom. (+1/−1) isn't settled, and came out 1.49 eV above the valence-band top and 1.35 eV below the conduction-band bottom. It takes more than one electron at once, but there the charge 0 lies 0.09 eV higher, so near that a negative U isn't shown. (−1/−2) lies 1.52 eV above the valence-band top and 1.32 eV below the conduction-band bottom.", "Counting from the valence-band top, the study from r²SCAN's energies, in the same gap, has (+2/+1) at 0.80 eV; (+1/−1) unsettled at 1.32 eV; (−1/−2) at 1.79 eV. That study's energy at a charge of −1 isn't plain r²SCAN's, whose self-interaction tends to spread a carrier. The trapped hole's energy is taken from its orbital, as calculated in the same structure without that carrier. Not all of that study's levels are settled.", "At a charge of −2, it has 3 O at 1.65 to 1.69 Å, where Sn had 6 O at 2.06 Å (of which 3 O are now 2.53 to 2.58 Å away), and lies 0.7 Å off the site. At a charge of −1, with one unpaired electron and 85% of the atoms' spin on one O, it has 3 O at 1.59 to 1.66 Å, where Sn had 6 O at 2.06 Å (of which 3 O are now 2.64 Å away), and lies 0.8 Å off the site. At a charge of +1, with one unpaired electron and 79% of the atoms' spin on two O, it has 4 O at 1.62 to 1.74 Å, where Sn had 6 O at 2.06 Å (of which 2 O are now 2.49 to 2.67 Å away), and lies 0.8 Å off the site, and one O atom has moved 1.7 Å towards the defect's site, and two O have formed a bond of 1.38 Å. At a charge of +2, it has 4 O at 1.57 to 1.75 Å, where Sn had 6 O at 2.06 Å (of which 2 O are now 2.55 Å away), and lies 0.8 Å off the site, and one O atom has moved 1.8 Å towards the defect's site, and two O have formed a bond of 1.44 Å.", "At a charge of 0 it can rearrange, but the best such structure that was found misses being stable by 0.09 eV where it comes nearest: it has 4 O at 1.67 to 1.95 Å, where Sn had 6 O at 2.06 Å (of which 2 O are now 2.49 to 2.62 Å away), and lies 0.7 Å off the site, and one O atom has moved 1.2 Å off its site, and two O have formed a bond of 1.47 Å.", "The defect's own relaxation in HSE06 gained 0.08 eV at +2, 0.07 eV at +1, 0.03 eV at 0, 0.30 eV at −1 and 0.04 eV at −2. With self-interaction taken out, the study in r²SCAN traps a hole 1.79 eV from the valence-band top, at a charge of −1. Methods can differ by half an eV or more on such a carrier, even on one structure.", "The following capture's numbers are only for information, and aren't settled, since one of its two states isn't counted as stable. At a charge of 0 the defect can capture an electron from the conduction-band bottom, which frees 1.44 eV. Its luminescence isn't settled, since with the atoms held the charge of −1 didn't stay on the defect, so these numbers are only for information. The atoms then move, by 7.8 amu^½ Å in mass-weighted distance, and give 2.61 eV to phonons, which is more than that, so it gives off no light. Of that relaxation, 0.17 eV is the correction for the cell's size, mostly for the ions' polarisation beyond it. The motion and its forces are only those within the cell. By the forces that set off that motion, the phonons' mean energy is 8 meV, and so the Huang–Rhys factor is 315. The two states' parabolas cross 0.13 eV up, which is the classical barrier to capture without light. Any error in HSE06's gap passes into these energies. This capture is at the level (0/−1), 1.40 eV above the valence-band top and 1.44 eV below the conduction-band bottom. That isn't among the levels above, since the state at a charge of 0 misses being stable by 0.09 eV where it comes nearest. In that state, it has 4 O at 1.67 to 1.95 Å, where Sn had 6 O at 2.06 Å (of which 2 O are now 2.49 to 2.62 Å away), and lies 0.7 Å off the site, and one O atom has moved 1.2 Å off its site, and two O have formed a bond of 1.47 Å.", "HSE06 often makes so wide a gap too narrow, by a few tenths of an eV or, in the widest, by over 2 eV, so levels may lie further from one edge or both than is given, and one just inside the true gap may be missed.", "This defect has no settled list of stable charges in r²SCAN, HSE06 or DD-RSH-CAM, so the functionals aren't compared on those, or on whether it has donor or acceptor levels. Of the levels that can be compared, (+2/+1) differs most: r²SCAN, HSE06 and DD-RSH-CAM put it 28%, 39% and 52% of the way up their gaps, and differ by 24% of the gap. Levels that aren't settled in r²SCAN, HSE06 or DD-RSH-CAM are left out of this comparison, and the functionals may differ more on those. These results aren't independent: each hybrid starts from r²SCAN's structures and spins and tries no other charge, and r²SCAN takes HSE06's band edges.", "Across a series of dopants on Sn's site in this crystal, r²SCAN, HSE06 and DD-RSH-CAM only partly agree on the trend of the levels that all three give as values. Among 12 dopants, 15 pairs of those levels have the same charges and lie at least 5% of the gap apart in some functional, and all three put 10 of these pairs in the same order. That leaves out any level that one of them doesn't settle, on which they may agree less. On whether a dopant can turn positive, negative, both or neither anywhere in the gap, they agree for 8 of the 12 whose stable charges all three give."]}, "run_times": {"this_property": ["Our DFT code, r²SCAN single point (6 atoms, 175 k-points): 2 s on 4 vCPUs (AMD EPYC).", "Our DFT code, HSE06 single point (6 atoms, 175 k-points): 9 s on 16 vCPUs (AMD EPYC).", "Our DFT code, r²SCAN single point with band energies (6 atoms, 250 k-points, bands at 4 k-points): 5 s on 4 vCPUs (AMD EPYC).", "Our DFT code, r²SCAN DFPT Γ-point phonons, permittivity and Born charges with their ground state (6 atoms, 192 k-points, further k-points of its own for the field's response): 4 s on one H100 GPU.", "pydefect, finite-size charge corrections, 46 runs: 2 to 5 s each on 4 vCPUs, summing to 2.2 min.", "Its runs, timed or not, include those on the perfect crystal, and the semilocal search for the defect's structures."]}}